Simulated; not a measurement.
{"fragment": "cyclo[CCCHCHCH]", "formula": "C5H3", "face": "δ-Ni₂Si(100)", "about": "Part of a network of reactions for the thermal atomic layer deposition of Ni2Si on itself. The slab was cut from the crystal at rev-vdW-DF2's lattice (a = 5.016, b = 3.715, c = 7.040 Å), and is 6.9 Å thick, with its lowest 44% of atoms held and Ni outermost. In rev-vdW-DF2 it had the lowest surface energy, by only 1 to 3%, of 57 endings of 9 low-index faces that aren't polar, each in its smallest cell, at chemical potentials midway between those of the film's equilibria with its two neighbouring solids. In rev-vdW-DF2's tests of this slab with Cl, CO and an adatom, a finer k-mesh than the energies' moved an energy of adsorption by up to 0.007 eV (0.5%), a wider cell (where the site was the same) by 0.009 eV (0.7%), and more held layers by 0.07 eV (5.0%), where the percentages are of those energies' mean size. The film is taken to be this form of the crystal, though it may grow in another, or be amorphous.", "method": "Plane-wave PAW DFT. rev-vdW-DF2 made the structures and vibrations, from starts that learned potentials proposed, and r²SCAN+rVV10, optB88-vdW and RPBE are single points on those structures. optB88-vdW is close kin to rev-vdW-DF2, so their agreement shows little, and RPBE has no dispersion, so it binds large fragments too weakly. A star marks what is adsorbed. Each fragment is alone in its cell on a clean face, where a film that grows is crowded and rough. Energies are electronic, with no zero-point energy unless they say so. The slab is Ni48Si24, with its lowest 32 atoms held, in a cell of 1.05 nm² by 22.5 Å, with a dipole correction. Its k-mesh is 2×2 shifted for structures and 3×3 for energies, which are extrapolated from a Gaussian smearing of 0.2 eV. Each energy had a search for lower electronic states. rev-vdW-DF2's also tested for a magnet, and the other methods have spin only where it found one. Free molecules and solids were relaxed in rev-vdW-DF2 too, in cells and meshes of their own, and each method has one cutoff for them and the slab. Atoms count as bonded within 1.22 times the sum of their covalent radii plus 0.1 Å, and hollows of different stacking aren't told apart. Wavenumbers are with the slab held still, so by the reduced mass the stretch of a bond to one of its atoms is too low, by up to about half where that atom is much the lighter.", "search": "The learned potential PET-MAD relaxed 112 starts, which were made by docking it at random sites. It then tried 96 changes to the lowest. Another learned potential relaxed 144 more starts. DFT relaxed 4 of the proposed structures.", "known_errors": ["Against 9 binding energies of H, O and small molecules on Ru, Rh and Ir, derived from measurements, the mean absolute error was 0.33 eV (29% of the mean size) in rev-vdW-DF2, 0.49 (43%) in r²SCAN+rVV10, 0.33 (29%) in optB88-vdW and 0.29 (25%) in RPBE. In rev-vdW-DF2, all of them were too strong. RPBE's error is mostly that of NH₃ and two alkanes, which it binds too weakly or not at all. In rev-vdW-DF2, 7 differences between them of over 0.2 eV (0.61 on average) were 25% off, and 100% had the right sign. So rev-vdW-DF2 missed our pass mark (0.2 eV and 25%, with differences under 50% off and 85% right in sign). Trends between faces are barely tested. No measured case had a halogen, a precursor or a large ligand, or was on Mo or a compound.", "A random 75 early fragments were searched again, about three times as hard and from another seed. In rev-vdW-DF2 that found a state over 0.1 eV lower (3% of a mean formation energy) in 6 of them, by at most 0.8 eV. The larger ones among them had had about 50 to 65 starts on PET-MAD, where later ones have 112."], "formation_energy_eV": {"reaction": "5 CH4(g) → cyclo[CCCHCHCH]* + 8.5 H2(g)", "rev-vdW-DF2": 5.88, "r²SCAN+rVV10": 6.5, "optB88-vdW": 5.94, "RPBE": 7.43, "range": "1.55 eV, 24% of their mean size (0.62 eV without RPBE)", "signs": "agree"}, "in_rev-vdW-DF2": {"bonded": "C to 1 Ni and 1 Si (×2); C to 1 Ni (×2)", "bonds_to_the_slab_Å": {"C1–Si(s)": [1.89], "C1–Ni(s)": [2.12], "C2–Si(s)": [1.89], "C2–Ni(s)": [2.12], "C3–Ni(s)": [2.13], "C7–Ni(s)": [2.13]}, "own_bonds_Å": {"C1–C2": 1.49, "C2–C3": 1.44, "C3–H4": 1.09, "C3–C5": 1.42, "C5–H6": 1.09, "C1–C7": 1.44, "C5–C7": 1.42, "C7–H8": 1.09}, "bader_charge_e": -1.67, "bader_charges_e": {"C1": -0.77, "C2": -0.77, "C3": -0.13, "H4": 0.06, "C5": -0.02, "H6": 0.05, "C7": -0.13, "H8": 0.06}, "work_function_eV": {"clean": 4.95, "with_it": 4.63}, "d_band_centre_of_the_bonded_atoms_when_clean_eV": -1.33, "largest_move_of_a_slab_atom_Å": 0.33, "wavenumbers_cm-1": "151 167 279 279 310 344 569 601 701 712 800 846 857 994 1034 1072 1083 1146 1266 1358 1359 3076 3080 3120", "poses_and_their_eV_above_it_on_the_structures_mesh": [["C to 1 Ni and 1 Si (×2); C to 1 Ni (×2)", 0.0], ["C to 2 Ni and 1 Si (×2); C to 1 Ni (×2)", 0.25], ["C to 2 Ni and 1 Si (×2); C to 1 Ni (×2)", 0.31], ["C to 2 Ni; C to 1 Ni and 1 Si; C to 1 Ni (×3)", 0.39]], "structure_Å": "C1 0.00 0.00 0.86; C2 -1.08 1.02 0.86; C3 -0.78 1.94 1.93; H4 -1.48 2.66 2.36; C5 0.42 1.52 2.56; H6 0.86 1.98 3.45; C7 0.90 0.35 1.93; H8 1.66 -0.31 2.36; Si(s) 0.21 -1.22 -0.57; Ni(s) 1.88 0.57 0.06; Si(s) -2.30 1.16 -0.57; Ni(s) -0.61 2.93 0.06"}, "run_times": ["a search for a fragment's poses with the learned potential PET-MAD (80 atoms): 582 s on 16 vCPUs (AMD EPYC).", "relaxations with a learned potential, and not DFT (80 atoms): 27 s on one shared H100.", "rev-vdW-DF2 relaxation of a slab, 5 runs (72 to 80 atoms): 23 to 117 s each on 16 vCPUs (AMD EPYC).", "rev-vdW-DF2 single point on a slab, with a search for lower electronic states, 3 runs (72 to 80 atoms): 21 to 259 s each on 16 vCPUs (AMD EPYC).", "r²SCAN+rVV10 single point on a slab, with a search for lower electronic states, 2 runs (72 to 80 atoms): 89 to 179 s each on 16 vCPUs (AMD EPYC).", "optB88-vdW single point on a slab, with a search for lower electronic states, 2 runs (72 to 80 atoms): 32 to 42 s each on 16 vCPUs (AMD EPYC).", "RPBE single point on a slab, with a search for lower electronic states, 2 runs (72 to 80 atoms): 26 to 37 s each on 16 vCPUs (AMD EPYC).", "rev-vdW-DF2 force constants of an adsorbate by finite differences in the DFT code, 2 runs (80 atoms): 249 to 258 s each on 16 vCPUs (AMD EPYC)."]}